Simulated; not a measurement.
{"formula": "ScTiCu4ZnGa", "space_group": "P4/mmm", "property": "Bader charges", "method": {"name": "r²SCAN, with Bader's analysis of the density", "program": "our DFT code", "known_error": "In our tests on over 100 crystals, our DFT code's and VASP's mean charges of an element differed by 0.01 e in the median, and by about 0.3 e at most, in perchlorates, where our DFT code's match a calculation with all the electrons."}, "notes": ["A Bader charge is not an oxidation state: in a salt it's usually smaller, and in an alloy it also counts how the atoms share the space.", "Our own script averages the atoms' charges, and gives any maximum of the density on a bond between two like atoms of a non-metal or metalloid to those atoms.", "Electrons between the atoms, as in an electride, count as an atom's unless the density has a maximum there."], "values": {"mean_charges_e": {"Sc": 1.52, "Ti": 1.36, "Cu": -0.64, "Zn": -0.19, "Ga": -0.12}, "mean_basin_volumes_Å3": {"Sc": 10.3, "Ti": 10.2, "Cu": 15.0, "Zn": 14.8, "Ga": 14.7}}, "structure": {"cell": {"a": 4.241, "c": 6.12}, "sites": [["Sc", "1a", 0, 0, 0], ["Ti", "1d", 0.5, 0.5, 0.5], ["Cu", "4i", 0, 0.5, 0.263], ["Zn", "1c", 0.5, 0.5, 0], ["Ga", "1b", 0, 0, 0.5]], "relaxed_in": "r²SCAN", "starting_structure": "a calculated one from the Open Quantum Materials Database"}, "ground_state": {"method": "r²SCAN", "program": "our DFT code", "energy_above_hull_meV_per_atom": 22, "magnetic_order": "none"}, "run_times": {"this_property": ["Our DFT code, r²SCAN single point with Bader charges (8 atoms, 810 k-points): 26 s on 4 vCPUs (Intel Xeon)."]}}